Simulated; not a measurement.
{"formula": "K2SrI2Cl2", "space_group": "I4/mmm", "property": "effective masses", "method": {"name": "r²SCAN+rVV10 without spin–orbit coupling or phonons, as the bare bands' conductivity masses, averaged over each edge's carriers at 300 K", "program": "The DFT code and BoltzTraP2 26.3.1", "known_error": "We have no test on bands as narrow as its holes', whose masses depend strongly on the functional, and whose real carriers often hop as small polarons, while in our tests the electrons' masses of 12 semiconductors were 8% off HSE06's."}, "notes": ["A carrier's mass is the harmonic mean over directions.", "The distance to the next band is the least at one k-point, among the states within 0.1 eV of the edge.", "Spin–orbit coupling on its heavy atoms can change the masses markedly.", "Spin–orbit coupling splits a degenerate valence top, and can make the holes' density-of-states mass lighter.", "The remaining notes are on the crystal's structure and ground state.", "The gap of a halide in r²SCAN+rVV10 is typically 25 to 35% too narrow, by our tests.", "With spin–orbit coupling a gap in r²SCAN+rVV10 is usually too narrow, so it needn't be nearer the real one than the gap without."], "structure": {"cell": {"a": 5.525, "c": 18.144}, "sites": [["K", "4e", 0, 0, 0.3672], ["Sr", "2a", 0, 0, 0], ["I", "4e", 0, 0, 0.1768], ["Cl", "4c", 0, 0.5, 0]], "relaxed_in": "r²SCAN+rVV10", "starting_structure": "a calculated one from the Alexandria database"}, "values": {"electron_mass_mₑ": 0.39, "electron_masses_by_direction_mₑ": {"in the ab plane": 0.38, "along c": 0.41}, "electron_density_of_states_mass_mₑ": 0.38, "effective_density_of_conduction_states_at_300_K_per_cm3": 6e+18, "conduction_bottom_at": "Γ", "distance_to_the_next_conduction_band_eV": 0.75, "hole_mass_mₑ": 3.7, "hole_masses_by_direction_mₑ": {"in the ab plane": 3.6, "along c": 4.1}, "hole_density_of_states_mass_mₑ": 5.2, "effective_density_of_valence_states_at_300_K_per_cm3": 3e+20, "valence_top_at": "Γ", "distance_to_the_next_valence_band_eV": 0.0}, "ground_state": {"method": "r²SCAN+rVV10", "program": "dft", "energy_above_hull_meV_per_atom": 95, "magnetic_order": "none"}, "notes_on_the_results": {"notes": ["Two bands meet at the valence top, to within 5 meV."]}, "run_times": {"this_property": ["r²SCAN+rVV10 single point with band energies, 2 runs (7 atoms, 32 k-points): 8 s (bands at 16 k-points) and 10 s (bands at 30 k-points) on 4 vCPUs (Intel Xeon).", "r²SCAN+rVV10 single point with band energies, 4 runs (7 atoms, 32 k-points): from 13 s (bands at 106 k-points) to 33 s (bands at 320 k-points) on 16 vCPUs (Intel Xeon), summing to 84 s.", "BoltzTraP2, band interpolation and Boltzmann transport (7 atoms, 5 bands, 295 irreducible k-points): 10 s on 4 vCPUs (AMD EPYC).", "Together these used 24 vCPU-minutes."]}}